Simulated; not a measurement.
{"formula": "C12H12N2O2S2", "space_group": "P2_1/c", "property": "electric field gradients and quadrupole couplings", "method": {"name": "r²SCAN+rVV10", "program": "dft", "known_error": "In our tests on 74 crystals, 83 quadrupole couplings of various elements lay typically 10% from the measured ones, and within 25% four times in five, though small ones can be far off."}, "notes": ["The gradients are for atoms at rest. Vzz is the tensor's principal value of largest size. A coupling is the size of eQVzz/h, for the isotope's tabulated quadrupole moment Q (Stone, IAEA, INDC(NDS)-0833, 2021). A site's number counts its element's sites in the structure's order.", "Our tests had no ²H, and no ¹⁴N in a molecule. Where water or a CH₃, NH₃ or NH₄ group turns, a measured coupling is an average, and can be far smaller.", "The remaining notes are on the crystal's structure and ground state.", "In a crystal of molecules, the gap in r²SCAN+rVV10 was typically 35 to 45% narrower than by G₀W₀ in our tests."], "values": {"sites": {"C1": {"Vzz_1e21_V_per_m2": 2.47, "asymmetry": 0.57}, "C2": {"Vzz_1e21_V_per_m2": 2.44, "asymmetry": 0.45}, "C3": {"Vzz_1e21_V_per_m2": -1.81, "asymmetry": 0.72}, "C4": {"Vzz_1e21_V_per_m2": 3.02, "asymmetry": 0.06}, "C5": {"Vzz_1e21_V_per_m2": 2.8, "asymmetry": 0.16}, "C6": {"Vzz_1e21_V_per_m2": -3.15, "asymmetry": 0.1}, "H1": {"Vzz_1e21_V_per_m2": 2.72, "asymmetry": 0.03, "isotope": "2H", "quadrupole_coupling_size_MHz": 0.188, "highest_NQR_line_MHz": 0.142}, "H2": {"Vzz_1e21_V_per_m2": 2.55, "asymmetry": 0.03, "isotope": "2H", "quadrupole_coupling_size_MHz": 0.176, "highest_NQR_line_MHz": 0.133}, "H3": {"Vzz_1e21_V_per_m2": 2.9, "asymmetry": 0.09, "isotope": "2H", "quadrupole_coupling_size_MHz": 0.2, "highest_NQR_line_MHz": 0.154}, "H4": {"Vzz_1e21_V_per_m2": 2.94, "asymmetry": 0.05, "isotope": "2H", "quadrupole_coupling_size_MHz": 0.203, "highest_NQR_line_MHz": 0.155}, "H5": {"Vzz_1e21_V_per_m2": 2.89, "asymmetry": 0.05, "isotope": "2H", "quadrupole_coupling_size_MHz": 0.2, "highest_NQR_line_MHz": 0.152}, "H6": {"Vzz_1e21_V_per_m2": 2.61, "asymmetry": 0.09, "isotope": "2H", "quadrupole_coupling_size_MHz": 0.181, "highest_NQR_line_MHz": 0.139}, "O": {"Vzz_1e21_V_per_m2": 25.5, "asymmetry": 0.43, "isotope": "17O", "quadrupole_coupling_size_MHz": 15.8, "highest_NQR_line_MHz": 4.58}, "N": {"Vzz_1e21_V_per_m2": 3.66, "asymmetry": 0.6, "Vzz_axis": "towards a neighbouring O", "isotope": "14N", "quadrupole_coupling_size_MHz": 1.81, "highest_NQR_line_MHz": 1.63}, "S": {"Vzz_1e21_V_per_m2": -22.6, "asymmetry": 0.77, "isotope": "33S", "quadrupole_coupling_size_MHz": 37.9, "highest_NQR_line_MHz": 20.8}}}, "structure": {"cell": {"a": 8.04, "b": 6.912, "c": 10.622, "beta": 91.51}, "sites": [["C", "4e", 0.0423, 0.0918, 0.478], ["C", "4e", 0.2, 0.0274, 0.9276], ["C", "4e", 0.2278, 0.0965, 0.049], ["C", "4e", 0.2723, 0.6449, 0.391], ["C", "4e", 0.3736, 0.7452, 0.4766], ["C", "4e", 0.3989, 0.6743, 0.597], ["H", "4e", 0.0506, 0.6973, 0.0542], ["H", "4e", 0.1286, 0.0623, 0.4023], ["H", "4e", 0.1245, 0.11, 0.8616], ["H", "4e", 0.2503, 0.6997, 0.2968], ["H", "4e", 0.4339, 0.6221, 0.9488], ["H", "4e", 0.477, 0.7423, 0.669], ["O", "4e", 0.344, 0.0599, 0.2465], ["N", "4e", 0.3244, 0.5073, 0.6331], ["S", "4e", 0.1566, 0.1892, 0.6134]], "relaxed_in": "r²SCAN+rVV10", "starting_structure": "a measured one from the Crystallography Open Database"}, "ground_state": {"method": "r²SCAN+rVV10", "program": "dft", "energy_above_hull_meV_per_atom": 327, "magnetic_order": "none"}, "notes_on_the_results": {"notes": ["By Löwdin's projections, N's p orbital along the axis of Vzz holds 1.03 electrons, and the two across it 1.27 each on average. These counts move charge from anions to cations, so they compare only between sites with like neighbours, and to about 0.03 electron. In our tests such counts followed large changes of a gradient, but not always those of about 10%.", "The remaining notes are on the crystal's structure and ground state.", "Its volume ends 5% smaller than in the measured structure from which it began. The calculation leaves out thermal and zero-point expansion."]}, "run_times": {"this_property": ["r²SCAN+rVV10 single point with electric field gradients (60 atoms, 72 k-points): 11 s on 16 vCPUs (AMD EPYC).", "r²SCAN+rVV10 single point (60 atoms, 72 k-points): 34 s on 16 vCPUs (Intel Xeon).", "Together these used 12 vCPU-minutes."]}}